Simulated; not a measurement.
{"formula": "Co5Ir3", "space_group": "Cmmm", "property": "plasma frequency and Fermi velocity", "method": {"name": "r²SCAN", "program": "The DFT code and BoltzTraP2 26.3.1", "known_error": "In our tests on 28 metals, its plasma frequencies missed the measured ones by 13% in the median and were mostly too high, most of all in the magnets Fe and FeSn, at 1.7 and 2.6 times the measured."}, "notes": ["BoltzTraP2 interpolated the bands from 6174 irreducible k-points. The sums over the Fermi surface are at 300 K, without spin–orbit coupling. The plasma frequency is Drude's, unscreened. All electrons are taken to have one mean free path λ, which isn't calculated. Correlations that make electrons heavier are left out.", "These are the figures of the magnetic order that is given, and can change much with that order.", "The remaining notes are on the crystal's structure and ground state.", "r²SCAN puts the magnetic metals Cr, Fe and Co too low in energy beside many of their compounds, so one that has been made can seem unstable, most of all where that element is among its competing phases.", "The magnetic orders were compared without spin–orbit coupling, which is strong on Ir, and can change which is lowest.", "r²SCAN can give a metal moments that are too large, or that the real one lacks, and can choose the wrong order."], "caution": "The crystal's structure or ground state is in some doubt; see the notes after the results.", "structure": {"cell": {"a": 7.272, "b": 7.444, "c": 3.697}, "sites": [["Co", "2a", 0, 0, 0], ["Co", "4e", 0.25, 0.25, 0], ["Co", "4h", 0.2478, 0, 0.5], ["Ir", "2b", 0.5, 0, 0], ["Ir", "4j", 0, 0.2409, 0.5]], "relaxed_in": "r²SCAN", "starting_structure": "a calculated one from the Alexandria database"}, "values": {"plasma_frequency_eV": 5.67, "rms_fermi_velocity_1e5_m_per_s": 4.4, "resistivity_times_mean_free_path_1e-16_ohm_m2": 7.66, "lowest_plasma_frequency_eV": 5.31, "highest_plasma_frequency_eV": 6.27, "resistivity_times_mean_free_path_along_best_axis_1e-16_ohm_m2": 6.5, "resistivity_times_mean_free_path_along_worst_axis_1e-16_ohm_m2": 8.49, "spin_polarisation_of_current_percent": 10}, "ground_state": {"method": "r²SCAN", "program": "dft", "energy_above_hull_meV_per_atom": 61, "magnetic_order": "ferromagnetic"}, "notes_on_the_results": {"notes": ["The plasma frequency is 6.27 eV along c, 5.38 along a and 5.31 along b, with a root mean square of 5.67.", "The resistivity times λ is 6.50 × 10⁻¹⁶ Ω m² along c, 8.31 along b and 8.49 along a, with a harmonic mean of 7.66.", "The mean plasma frequency is 4.20 eV for the majority spin and 3.81 eV for the minority spin, which add in squares. In these sums the two spins have 0.19 and 0.61 states per eV and atom, with root-mean-square velocities of 6.66 and 3.39 × 10⁵ m/s. With one relaxation time, the current's spin polarisation is 10%, in favour of the majority spin.", "The remaining notes are on the crystal's structure and ground state.", "Another structure of this formula, one from Alexandria in space group C2/c, lies 27 meV per atom below the crystal."]}, "run_times": {"this_property": ["r²SCAN single point with band energies, 27 runs (8 atoms, 900 k-points, spin-polarised): from 20 s (bands at 320 k-points) to 43 s (bands at 452 k-points) on 16 vCPUs, summing to 15 min.", "BoltzTraP2, band interpolation and Boltzmann transport, 4 runs (8 atoms, 25 bands): from 28 s (142 irreducible k-points) to 68 s (2,263 irreducible k-points) on 4 vCPUs (AMD EPYC), summing to 2.8 min.", "BoltzTraP2, band interpolation and Boltzmann transport (8 atoms, 25 bands, 6,174 irreducible k-points): 2.5 min on 32 vCPUs (Intel Xeon).", "Together these used 5.5 vCPU-hours."]}}